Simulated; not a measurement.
{"formula": "CoFeAlO4", "space_group": "P4_1", "property": "effective masses", "method": {"name": "r²SCAN+U without spin–orbit coupling or phonons, as the bare bands' conductivity masses, averaged over each edge's carriers at 300 K", "program": "The DFT code and BoltzTraP2 26.3.1"}, "notes": ["A carrier's mass is the harmonic mean over directions.", "The distance to the next band is the least at one k-point, among the states within 0.1 eV of the edge.", "A density-of-states mass is that of one band with both spins which would hold as many carriers.", "The moments are held in their order, which a real crystal may have lost at 300 K. Another order, even of nearly the same energy, can halve or double a heavy mass.", "These masses can depend strongly on the U, and with the same U two codes differed by a quarter in one of our tests. Real carriers in such a crystal may hop as small polarons, which are left out.", "Coordinates of k are in the reciprocal axes of the conventional cell.", "The remaining notes are on the crystal's structure and ground state.", "In our tests on oxides, the gap in r²SCAN with a U missed measured ones by 0.5 eV on average, and was about as often too wide as too narrow.", "r²SCAN+U can choose the wrong magnetic order, or give one to a crystal that really has none.", "With a U, an order of the d orbitals can distort a crystal far more than it really does."], "caution": "Some of these results are doubtful; see the notes after them.", "structure": {"cell": {"a": 5.852, "c": 8.157}, "sites": [["Co", "4a", 0.0004, 0.2484, 0], ["Fe", "4a", 0.2538, 0.7455, 0.1243], ["Al", "4a", 0.2511, 0.4992, 0.7488], ["O", "4a", 0.0205, 0.7283, 0.7528], ["O", "4a", 0.0233, 0.2667, 0.7444], ["O", "4a", 0.2668, 0.4833, 0.9828], ["O", "4a", 0.2685, 0.5152, 0.5161]], "relaxed_in": "r²SCAN+U (U = 2.3 eV on Co and 2.5 eV on Fe)", "starting_structure": "a calculated one from the Open Quantum Materials Database"}, "values": {"electron_mass_mₑ": 14, "electron_masses_by_direction_mₑ": {"in the ab plane": 14, "along c": 13}, "electron_density_of_states_mass_mₑ": 15, "effective_density_of_conduction_states_at_300_K_per_cm3": 1.5e+21, "conduction_bottom_at": "near k = (0.3, 0, 0)", "distance_to_the_next_conduction_band_of_its_spin_eV": 0.0, "distance_to_the_conduction_bottom_of_the_other_spin_eV": 1.0, "hole_mass_mₑ": 1.8, "hole_masses_by_direction_mₑ": {"in the ab plane": 1.5, "along c": 3.6}, "hole_density_of_states_mass_mₑ": 1.2, "effective_density_of_valence_states_at_300_K_per_cm3": 3.1e+19, "valence_top_at": "Γ", "distance_to_the_next_valence_band_of_its_spin_eV": 0.1, "distance_to_the_valence_top_of_the_other_spin_eV": 0.25}, "ground_state": {"method": "r²SCAN+U", "program": "dft", "energy_above_hull_meV_per_atom": 20, "magnetic_order": "ferrimagnetic"}, "notes_on_the_results": {"notes": ["The remaining notes are on the crystal's structure and ground state.", "The crystal's structure is within 0.1 Å of space group P4_122.", "The crystal's relaxation began in space group P4_122 with 28 atoms in the primitive cell, and didn't keep that symmetry."], "on_the_method": {"known_error": "We have no test on magnets or on bands as narrow as its electrons', whose masses depend strongly on the functional and the U, and whose real carriers often hop as small polarons."}}, "run_times": {"this_property": ["r²SCAN+U single point with band energies, 8 runs (28 atoms, 150 k-points, spin-polarised): from 15 s (bands at 1 k-point) to 2.8 min (bands at 235 k-points) on 16 vCPUs, summing to 11 min.", "BoltzTraP2, band interpolation and Boltzmann transport (28 atoms, 24 bands, 433 irreducible k-points): 10 s on 4 vCPUs (AMD EPYC).", "Together these used 3.0 vCPU-hours."]}}